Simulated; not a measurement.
{"formula": "FrCaAlF6", "space_group": "Imma", "property": "spin–orbit splittings at the band edges", "method": {"name": "r²SCAN with spin–orbit coupling", "program": "dft", "known_error": "In our tests on 11 semiconductors with no atom heavier than tellurium, r²SCAN's split-off energies were typically 5% under the measured ones (in Carrier and Wei, arXiv:cond-mat/0403409), while its gaps are usually too narrow, and its spin splittings have had only one test against measurement (Sakano et al., arXiv:1205.3005)."}, "notes": ["The bands, and so the gap, were made self-consistent with spin–orbit coupling, with no atom moved.", "The crystal has an inversion, which with time reversal keeps every level twofold, so no band's spins are split.", "Coordinates of k are in the reciprocal axes of the conventional cell.", "The remaining notes are on the crystal's structure and ground state.", "Nearly all the compounds of Fr from which the hull is built are copies of like elements' compounds, so a missing competing phase is likelier than usual.", "The gap of a halide in r²SCAN is typically 25 to 35% too narrow, by our tests."], "structure": {"cell": {"a": 7.278, "b": 7.85, "c": 10.4}, "sites": [["Fr", "4e", 0, 0.25, 0.6072], ["Ca", "4a", 0, 0, 0], ["Al", "4c", 0.25, 0.25, 0.25], ["F", "4e", 0, 0.25, 0.2677], ["F", "4e", 0, 0.25, 0.902], ["F", "16j", 0.2334, 0.0884, 0.1281]], "relaxed_in": "r²SCAN", "starting_structure": "a guess, made by putting other elements into another crystal's structure, with its cell estimated from like compounds, by learned potentials and a fit to DFT's volumes"}, "values": {"r²SCAN_gap_without_the_coupling_eV": 7.5, "r²SCAN_gap_with_the_coupling_eV": 7.44, "valence_top_at": "zone-boundary point k = (0, 0, 1)", "conduction_bottom_at": "Γ", "valence_spin_splitting_meV": 0, "valence_spin_splitting_coefficient_α_eV_Å": 0, "conduction_spin_splitting_meV": 0, "conduction_spin_splitting_coefficient_α_eV_Å": 0}, "ground_state": {"method": "r²SCAN", "program": "dft", "energy_above_hull_meV_per_atom": 0, "magnetic_order": "none"}, "notes_on_the_results": {"notes": ["Without the coupling, neither edge is a threefold level that lies clear of the other bands, so no split-off energy is given."]}, "run_times": {"this_property": ["r²SCAN+SOC single point with band energies (18 atoms, 45 k-points, with a search for the band edges over many further k-points): 3.8 min on 16 vCPUs (AMD EPYC)."]}}